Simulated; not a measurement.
{"formula": "Rb3Sc3PaS8", "space_group": "R-3m", "property": "band gap", "method": {"name": "HSE06, without phonons or spin–orbit coupling", "program": "dft", "known_error": "We have no test on such magnets, and in our tests on four magnetic dioxides of actinides HSE06 missed the measured gap by 0.3 eV on average."}, "notes": ["HSE06 with spin–orbit coupling isn't set up here for magnets.", "Spin–orbit coupling, which is left out, splits a partly filled f shell, and may change this gap markedly.", "Coordinates of k are in the reciprocal axes of the conventional cell.", "The remaining notes are on the crystal's structure and ground state.", "Few compounds of Pa have been made, so a missing competing phase is likelier than usual.", "A partly filled 5f shell has several states in r²SCAN, and a calculation can end in one that is up to 0.1 eV per atom above the lowest, with another gap and another ranking of the magnetic orders.", "r²SCAN puts the filled 5f levels of protactinium too high and the empty ones too low, so the real gap may be much wider than r²SCAN's.", "r²SCAN+rVV10 can choose the wrong magnetic order, or give one to a crystal that really has none."], "caution": "The crystal's structure or ground state is in some doubt; see the notes after the results.", "values": {"band_gap_eV": 1.43, "gap_type": "direct", "valence_top_at": "Γ", "conduction_bottom_at": "Γ", "least_direct_gap_eV": 1.43, "band_gap_with_spin_orbit_eV": null}, "structure": {"cell": {"a": 7.701, "c": 22.998}, "sites": [["Rb", "9d", 0.5, 0, 0.5], ["Sc", "9e", 0.5, 0, 0], ["Pa", "3a", 0, 0, 0], ["S", "6c", 0, 0, 0.2728], ["S", "18h", 0.1603, 0.8397, 0.6042]], "relaxed_in": "r²SCAN+rVV10", "starting_structure": "a calculated one from the Alexandria database"}, "ground_state": {"method": "r²SCAN+rVV10", "program": "dft", "energy_above_hull_meV_per_atom": 13, "band_gap_eV": 0.13, "band_gap_with_spin_orbit_eV": 0.0, "magnetic_order": "ferromagnetic", "kind_of_order_is_decided_in_this_method": false}, "notes_on_the_results": {"notes": ["Both edges belong to the majority spin.", "The valence bands are as high at a point near k = (0.32, 0.3, 0.18), to within 0.01 eV.", "The remaining notes are on the crystal's structure and ground state.", "The ground state's moments on protactinium are the spins alone, without the orbital moments that spin–orbit coupling brings. The real moments on protactinium, and their order, may be quite different, or they may vanish.", "The magnetic order is undecided, since the lowest states are too close to rank with confidence. The spins lie 7.7 Å or more apart and hardly couple, so they would be paramagnetic at all but the lowest temperatures."]}, "run_times": {"this_property": ["HSE06 single point with band energies, 2 runs (15 atoms, 25 k-points, bands at 4 k-points, spin-polarised): 4.8 to 5.2 min each on 16 vCPUs (Intel Xeon).", "PBEsol+U single point, 6 runs (15 atoms, 2×2×2 k-mesh, spin-polarised): 21 s to 5.0 min each on 4 vCPUs (Intel Xeon), summing to 16 min.", "PBEsol+U search for the lowest filling of the orbitals (15 atoms, 2×2×2 k-mesh, spin-polarised, light settings): 20 s on 4 vCPUs (Intel Xeon).", "Together these used 3.8 vCPU-hours."]}}